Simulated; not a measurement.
{"material": "amorphous Ta₇₁Hf₂₉ oxide", "family": "optical oxide films and glasses", "design": {"base": "Ta", "second": "Hf", "second_percent": 29, "third": null, "third_percent": 0, "fourth": null, "fourth_percent": 0}, "nominal_atomic_percent": {"Hf": 8.64, "O": 70.19, "Ta": 21.16}, "method": "One cell of this glass, which learned potentials quenched from the melt and DFT then relaxed. One cell's values scatter about the glass's. Springs kept the hot anions from pairing. So fast a quench leaves more disorder than a real glass has, and the composition may really crystallise or unmix. VASP then calculated the cells in r²SCAN+rVV10 at one k-point, without spin. A learned potential proposes how the ions follow a strain or a field, and directions in which it slides are pinned. That can leave one cell's modulus a fifth too high. The moduli are Voigt's averages, an upper bound. Neighbours are counted within 1.32 times the cation's usual distance to its three nearest anions, and their means are over the cations. The mean bond length averages each kind of bond's median. The formation energy is from the elements' crystals and molecules, with no correction. The electrons' responses are plain r²SCAN's. The spectrum is of independent electrons on a finer mesh, with the empty bands raised by HSE06's shift. Tauc's line is fitted where α is 30,000 to 200,000 per cm, and no gap is given where it ends well below the cells' lowest transitions. The index is at 633 nm, from ε∞ in a finite field, with that spectrum's dispersion.", "check_against_measurements": {"summary": "Against measurements on dense films and bulk glasses of oxides and oxynitrides, this method's mean error, and its root-mean-square error in a change, were: density 1% low and 5% (45 cases); Young's modulus 18% low and 21% (29 cases); index 1% high and 3% (34 cases); dielectric constant κ 3% low and 37% (76 cases); Tauc gap 13% low and 23% (31 cases, and 1 with no value). Over amorphous materials of all sorts, they were 1% high and 2% for 50 bond lengths, and 1% high and 13% for 53 coordination numbers. No formation energy or thermal conductivity was compared.", "properties": {"density": {"bar": "met", "least_change_taken_as_resolved": "12%"}, "Young's modulus": {"bar": "missed, with an error in a change of 21% (23% among films), against a bar of 11% and 64% for predicting no change", "least_change_taken_as_resolved": "26%"}, "refractive index": {"bar": "missed, with an error in a change of 4.1% among films, against a bar of 3.5% and 19% for predicting no change", "least_change_taken_as_resolved": "7%"}, "dielectric constant κ": {"bar": "missed, with an error in a change of 37% (45% among films), against a bar of 15% and 90% for predicting no change", "least_change_taken_as_resolved": "57%"}, "Tauc gap": {"bar": "missed, with an error in a change of 23%, against a bar of 9% and 39% for predicting no change", "least_change_taken_as_resolved": "26%"}, "mean bond length": {"bar": "missed, with an error in a change of 2.7% among films, against a bar of 2% and 22% for predicting no change", "least_change_taken_as_resolved": "4%"}, "mean coordination number": {"bar": "missed, with an error in a change of 13% (15% among films), against a bar of 10% and 69% for predicting no change", "least_change_taken_as_resolved": "17%"}}}, "atoms_in_the_cell": {"Hf": 9, "O": 73, "Ta": 22}, "density_g_per_cm3": 8.246, "youngs_modulus_gpa": 115.338, "mean_coordination": 6.065, "mean_bond_length_angstrom": 2.022, "formation_energy_ev_per_atom": -3.223, "static_dielectric_constant": 20.054, "refractive_index": 2.126, "tauc_gap_ev": 4.718, "bulk_modulus_gpa": 96.193, "shear_modulus_gpa": 44.355, "electronic_dielectric_constant": 4.348, "hse06_gap_between_levels_at_gamma_ev": 4.674, "failures": [], "structure_from_the_learned_potential": {"cubic_cell_side_angstrom": 11.143, "positions_angstrom": {"Hf": [[6.192, 2.422, 9.086], [10.805, 2.788, 4.396], [1.38, 0.329, 5.587], [1.715, 6.929, 0.989], [9.31, 11.07, 3.348], [4.911, 7.92, 8.391], [2.801, 4.557, 9.577], [1.812, 4.606, 5.966], [3.318, 4.621, 2.503]], "O": [[2.312, 6.526, 5.544], [1.219, 2.532, 5.578], [5.079, 6.811, 6.611], [6.899, 8.178, 7.595], [5.774, 2.647, 4.727], [4.797, 3.746, 9.773], [3.737, 9.879, 1.227], [10.298, 1.679, 2.765], [9.629, 3.446, 0.051], [6.104, 9.984, 0.326], [7.298, 3.908, 10.004], [4.991, 8.824, 3.109], [10.849, 7.371, 4.349], [10.668, 0.615, 4.861], [2.124, 0.117, 3.259], [8.89, 9.269, 4.51], [5.153, 5.362, 3.104], [4.192, 6.069, 9.23], [2.667, 11.068, 9.491], [5.587, 2.444, 7.191], [4.558, 2.899, 2.335], [7.399, 0.709, 6.595], [6.503, 1.304, 1.135], [0.515, 9.488, 5.884], [5.157, 10.017, 7.841], [2.004, 2.93, 2.596], [3.239, 3.669, 7.27], [3.821, 7.094, 1.146], [1.194, 0.601, 7.496], [1.656, 5.728, 2.725], [6.719, 7.581, 1.909], [8.89, 0.864, 1.176], [1.244, 6.235, 10.145], [2.834, 4.829, 0.473], [7.6, 10.122, 2.579], [3.346, 4.019, 4.678], [7.7, 1.298, 3.926], [8.832, 6.942, 6.321], [2.909, 9.491, 5.115], [1.044, 8.772, 0.215], [3.336, 1.165, 0.53], [6.481, 5.359, 0.725], [9.068, 9.824, 11.054], [0.156, 4.784, 4.807], [1.936, 2.709, 9.57], [1.332, 5.103, 7.922], [6.986, 4.549, 5.925], [10.487, 1.998, 8.968], [6.8, 5.769, 8.355], [5.494, 0.736, 9.896], [0.651, 0.627, 0.084], [4.173, 8.909, 10.163], [7.625, 10.296, 9.132], [10.325, 3.986, 2.629], [6.377, 9.677, 5.312], [9.137, 2.972, 5.395], [9.12, 9.562, 7.164], [6.036, 7.382, 10.353], [8.762, 5.934, 3.026], [10.904, 10.319, 9.347], [9.801, 7.595, 9.354], [4.721, 0.522, 3.147], [6.91, 7.017, 4.444], [3.373, 1.104, 5.621], [7.489, 3.553, 2.414], [7.956, 1.542, 9.938], [7.971, 2.933, 7.793], [9.909, 4.876, 8.783], [0.267, 7.445, 7.204], [2.967, 8.3, 7.772], [10.891, 6.695, 1.457], [2.053, 8.327, 2.669], [10.653, 10.058, 2.27]], "Ta": [[7.416, 2.524, 5.906], [9.128, 3.207, 9.298], [3.203, 9.582, 3.169], [4.084, 10.792, 10.602], [6.876, 5.69, 2.518], [6.842, 8.828, 3.715], [7.529, 0.071, 11.094], [6.126, 1.778, 2.891], [9.123, 2.799, 1.687], [3.124, 1.502, 2.303], [6.84, 10.078, 7.162], [5.978, 5.41, 9.977], [0.003, 6.287, 8.74], [4.138, 2.72, 5.916], [5.189, 8.273, 0.77], [9.358, 9.387, 9.032], [9.96, 8.301, 5.735], [1.999, 8.182, 6.253], [10.668, 5.909, 3.119], [6.876, 6.342, 6.406], [1.074, 1.097, 9.298], [10.993, 10.13, 0.461]]}}, "structure_relaxed_by_dft": {"cubic_cell_side_angstrom": 11.08, "positions_angstrom": {"Hf": [[6.167, 2.461, 9.137], [10.751, 2.687, 4.346], [1.412, 0.284, 5.555], [1.635, 6.899, 0.963], [9.346, 10.922, 3.304], [4.864, 7.908, 8.357], [2.774, 4.545, 9.498], [1.853, 4.523, 5.883], [3.311, 4.683, 2.456]], "O": [[2.359, 6.439, 5.476], [1.281, 2.451, 5.473], [5.005, 6.808, 6.588], [6.846, 8.161, 7.544], [5.871, 2.424, 4.756], [4.741, 3.759, 9.761], [3.609, 9.866, 1.191], [10.387, 1.591, 2.638], [9.498, 3.283, 0.209], [6.017, 10.01, 0.443], [7.248, 3.934, 10.092], [4.93, 8.81, 3.035], [10.778, 7.277, 4.294], [10.607, 0.575, 4.821], [2.135, 0.171, 3.225], [8.798, 9.146, 4.439], [5.054, 5.452, 3.215], [4.163, 6.079, 9.195], [2.679, 11.013, 9.356], [5.567, 2.392, 7.246], [4.571, 2.964, 2.238], [7.444, 0.722, 6.501], [6.872, 1.573, 1.107], [0.494, 9.402, 5.817], [5.106, 10.015, 7.816], [2.01, 2.978, 2.55], [3.249, 3.618, 7.234], [3.764, 7.065, 1.174], [1.152, 0.585, 7.437], [1.636, 5.719, 2.734], [6.695, 7.596, 1.919], [9.063, 0.6, 1.037], [1.29, 6.232, 10.029], [2.783, 4.845, 0.455], [7.54, 10.133, 2.569], [3.415, 3.904, 4.642], [7.964, 1.472, 3.479], [8.779, 6.848, 6.309], [2.867, 9.452, 5.065], [0.903, 8.706, 0.175], [3.338, 1.235, 0.447], [6.213, 5.393, 0.811], [8.928, 9.588, 10.957], [0.186, 4.689, 4.743], [1.931, 2.7, 9.513], [1.316, 5.026, 7.824], [6.874, 4.525, 5.864], [10.456, 2.044, 8.92], [6.755, 5.723, 8.311], [5.536, 0.753, 9.943], [0.7, 0.592, 0.089], [4.146, 8.859, 10.133], [7.535, 10.232, 9.07], [10.017, 3.891, 2.732], [6.266, 9.673, 5.251], [9.163, 2.924, 5.492], [9.026, 9.506, 7.064], [6.045, 7.398, 10.289], [8.68, 6.011, 3.022], [10.751, 10.345, 9.285], [9.785, 7.544, 9.244], [4.765, 0.591, 2.988], [6.832, 6.994, 4.453], [3.414, 1.004, 5.643], [7.308, 3.695, 2.525], [7.958, 1.508, 9.836], [7.89, 3.036, 7.876], [9.86, 4.85, 8.867], [0.267, 7.358, 7.081], [2.917, 8.26, 7.73], [10.793, 6.463, 1.36], [1.947, 8.29, 2.627], [10.664, 9.863, 2.292]], "Ta": [[7.451, 2.614, 6.063], [9.105, 3.192, 9.422], [3.128, 9.53, 3.108], [4.052, 10.756, 10.522], [6.794, 5.663, 2.599], [6.811, 8.795, 3.665], [7.511, 0.022, 10.998], [6.12, 1.912, 2.851], [8.908, 2.54, 1.816], [3.116, 1.546, 2.229], [6.775, 10.061, 7.07], [5.924, 5.418, 9.987], [0.023, 6.232, 8.658], [4.17, 2.633, 5.914], [5.141, 8.235, 0.793], [9.265, 9.316, 8.942], [9.908, 8.204, 5.683], [1.994, 8.091, 6.184], [10.57, 5.776, 3.089], [6.808, 6.33, 6.414], [1.062, 1.082, 9.253], [10.821, 10.099, 0.459]]}}, "run_times": ["melt and quench on the learned potential PET-MAD-S 1.6 (with VASP's single points, to correct its pressure), 6 runs (104 atoms): 3,588 to 7,774 s each on 4 vCPUs (AMD EPYC, Intel Xeon).", "r²SCAN+rVV10 relaxation in VASP, 6 runs (104 atoms): 629 to 4,258 s each on 16 vCPUs (AMD EPYC).", "r²SCAN response to a field in VASP, 4 runs (104 atoms): 1,179 to 2,718 s each on 16 vCPUs (AMD EPYC, Intel Xeon).", "r²SCAN+rVV10 force constants in VASP, 4 runs (104 atoms): 636 to 1,041 s each on 16 vCPUs (AMD EPYC, Intel Xeon).", "r²SCAN+rVV10 elastic constants in VASP, 6 runs (104 atoms): 995 to 1,721 s each on 16 vCPUs (AMD EPYC).", "HSE06 levels in VASP, 4 runs (104 atoms): 279 to 391 s each on 16 vCPUs (AMD EPYC, Intel Xeon).", "r²SCAN optical spectrum in VASP, 4 runs (104 atoms): 546 to 1,014 s each on 16 vCPUs (AMD EPYC)."]}